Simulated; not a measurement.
{"formula": "PdGaSn3", "space_group": "C2/m", "property": "Bader charges", "method": {"name": "r²SCAN, with Bader's analysis of the density", "program": "our DFT code", "known_error": "In our tests on over 100 crystals, our DFT code's and VASP's mean charges of an element differed by 0.01 e in the median, and by about 0.3 e at most, in perchlorates, where our DFT code's match a calculation with all the electrons."}, "notes": ["A Bader charge is not an oxidation state: in a salt it's usually smaller, and in an alloy it also counts how the atoms share the space.", "Our own script averages the atoms' charges, and gives any maximum of the density on a bond between two like atoms of a non-metal or metalloid to those atoms.", "Electrons between the atoms, as in an electride, count as an atom's unless the density has a maximum there.", "The values leave out spin–orbit coupling.", "The remaining notes are on the crystal's structure and ground state.", "r²SCAN puts grey tin, the reference for Sn, about 0.1 eV per atom too far below white tin, the metal (against the real difference in Mehl et al., arXiv:2010.07168). So a metal's formation energy can be about 0.1 eV too high for each Sn atom, as our fit to measured intermetallics also finds, with a wide scatter. That changes its energy above the hull only where elemental Sn is a competing phase."], "structure": {"cell": {"a": 10.38, "b": 8.651, "c": 6.477, "beta": 127.15}, "sites": [["Pd", "4i", 0.2449, 0, 0.1186], ["Ga", "4i", 0.0546, 0, 0.2524], ["Sn", "4i", 0.4279, 0, 0.6702], ["Sn", "8j", 0.1972, 0.1947, 0.7242]], "relaxed_in": "r²SCAN", "starting_structure": "a calculated one from the Alexandria database"}, "values": {"mean_charges_e": {"Pd": -0.86, "Ga": 0.25, "Sn": 0.2}, "mean_basin_volumes_Å3": {"Pd": 20.6, "Ga": 18.6, "Sn": 25.5}}, "ground_state": {"method": "r²SCAN", "program": "our DFT code", "energy_above_hull_meV_per_atom": 158, "magnetic_order": "none"}, "run_times": {"this_property": ["Our DFT code, r²SCAN single point with Bader charges (10 atoms, 392 k-points): 15 s on 16 vCPUs (AMD EPYC)."]}}